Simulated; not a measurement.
{"formula": "C10H24Ga2I6P2", "space_group": "P-1", "property": "relaxed structure and formation energy", "method": {"name": "r²SCAN+rVV10", "program": "dft", "known_error": "On molecular and organic crystals with hydrogen in our tests, none with a Hubbard U, it put 14 formation energies 0.1 eV per atom below their measured enthalpies, and made volumes 5% too small, on average. Its competing phases and elements may have used any of our builds. Put on one zero, their energies agreed within 0.13 meV per atom in nine of ten, but about one magnetic run in fifty ended in another state."}, "notes": ["The values with spin–orbit coupling rest on a further run, with no atom moved. All the others leave it out.", "The hull is built from a list of measured and predicted phases of these elements, in the same method. Most of those were relaxed by a learned potential and then loosely by DFT, which in a few left the potential's cell as it was.", "The formation energy leaves out zero-point energy, which matters with so much hydrogen.", "The cohesive energy is relative to free atoms, and not to free molecules.", "The groups are judged by their atoms' distances, and leave out bonds to metals.", "A label such as C1 counts that element's sites, in the structure's order.", "Our list of phases has no other structure of this formula, so none was compared.", "In a crystal of molecules, the gap in r²SCAN+rVV10 was typically 35 to 45% narrower than by G₀W₀ in our tests.", "With spin–orbit coupling a gap in r²SCAN+rVV10 is usually too narrow, so it needn't be nearer the real one than the gap without."], "structure": {"cell": {"a": 7.729, "b": 7.762, "c": 10.901, "alpha": 87.05, "beta": 83, "gamma": 81.07}, "sites": [["Ga", "2i", 0.2149, 0.3312, 0.2378], ["C", "2i", 0.3002, 0.8916, 0.7087], ["C", "2i", 0.3272, 0.7764, 0.8245], ["C", "2i", 0.4145, 0.6975, 0.354], ["C", "2i", 0.4524, 0.4661, 0.6758], ["C", "2i", 0.4805, 0.4546, 0.9435], ["P", "2i", 0.5004, 0.4101, 0.1985], ["H", "2i", 0.2043, 1.007, 0.7331], ["H", "2i", 0.2058, 0.7267, 0.8626], ["H", "2i", 0.2483, 0.8248, 0.6388], ["H", "2i", 0.2835, 0.6662, 0.3872], ["H", "2i", 0.3187, 0.4352, 0.6996], ["H", "2i", 0.3652, 0.8515, 0.8965], ["H", "2i", 0.3462, 0.4224, 0.9555], ["H", "2i", 0.4227, 0.9354, 0.6673], ["H", "2i", 0.4017, 0.7871, 0.274], ["H", "2i", 0.4282, 0.6667, 0.0729], ["H", "2i", 0.4588, 0.7673, 0.4259], ["H", "2i", 0.4481, 0.5576, 0.5961], ["I", "2i", 0.0205, 0.6068, 0.1684], ["I", "2i", 0.1539, 0.2433, 0.4637], ["I", "2i", 0.207, 0.0779, 0.0994]], "relaxed_in": "r²SCAN+rVV10", "before_relaxation": {"source": "a measured one from the Crystallography Open Database", "space_group": "P-1", "cell": {"a": 7.776, "b": 7.818, "c": 10.993, "alpha": 86.68, "beta": 82.58, "gamma": 80.45}, "sites": [["Ga", "2i", 0.2136, 0.3311, 0.2367], ["C", "2i", 0.3029, 0.8952, 0.7114], ["C", "2i", 0.3259, 0.7763, 0.8249], ["C", "2i", 0.4169, 0.6973, 0.3499], ["C", "2i", 0.4544, 0.4683, 0.6783], ["C", "2i", 0.4804, 0.4554, 0.9433], ["P", "2i", 0.4991, 0.4086, 0.1974], ["H", "2i", 0.2066, 0.9912, 0.731], ["H", "2i", 0.214, 0.7329, 0.852], ["H", "2i", 0.2754, 0.8293, 0.6453], ["H", "2i", 0.2986, 0.6689, 0.3729], ["H", "2i", 0.3353, 0.4378, 0.6993], ["H", "2i", 0.3499, 0.8453, 0.8917], ["H", "2i", 0.3598, 0.4274, 0.9587], ["H", "2i", 0.4118, 0.9417, 0.685], ["H", "2i", 0.4173, 0.7758, 0.2771], ["H", "2i", 0.4371, 0.6551, 0.068], ["H", "2i", 0.4518, 0.7539, 0.4179], ["H", "2i", 0.4529, 0.5441, 0.603], ["I", "2i", 0.0198, 0.6054, 0.1686], ["I", "2i", 0.1547, 0.2447, 0.4607], ["I", "2i", 0.2086, 0.081, 0.1003]]}}, "values": {"formation_energy_eV_per_atom": -0.282, "energy_above_hull_meV_per_atom": 7, "cohesive_energy_eV_per_atom": 3.81, "band_gap_eV": 3.6, "gap_is_direct": false, "least_direct_gap_eV": 3.67, "density_g_per_cm3": 2.87, "volume_Å3_per_atom": 14.56, "magnetic_order": "none", "formation_energy_with_spin_orbit_eV_per_atom": -0.279, "band_gap_with_spin_orbit_eV": 3.42, "least_direct_gap_with_spin_orbit_eV": 3.45, "covalent_groups_of_non_metals_per_formula_unit": {"C10H24P2": 1}, "dimensions_of_bonding": 0, "is_polar": false, "nearest_neighbours_Å": {"C–H": 1.09, "C–P": 1.81, "Ga–P": 2.36, "Ga–I": 2.53}, "neighbours": {"Ga": "1 P at 2.36 Å and 3 I (1 at 2.53 and 2 at 2.55 Å) [GaPI₃ tetrahedron, angles 102 to 115°]", "C1 and C3": "3 H at 1.09 Å and 1 C at 1.53 Å", "C2, C4 and C5": "2 H at 1.09 to 1.10 Å (107 to 108° apart), 1 C at 1.53 Å and 1 P at 1.81 to 1.83 Å (C–C–P 113 to 115°)", "P": "3 C (1 at 1.81, 1 at 1.82 and 1 at 1.83 Å) and 1 Ga at 2.36 Å", "H1, H2, H3, H4, H5, H6, H7, H8, H9, H10, H11 and H12": "1 C at 1.09 to 1.10 Å", "I1, I2 and I3": "1 Ga at 2.53 to 2.55 Å"}, "lowest_mixture_of_other_formulas": [{"formula": "C4H12PI", "space_group": "P6_3mc", "share_of_atoms": 0.614, "formation_energy_eV_per_atom": -0.26, "structure_is_by_analogy": true}, {"formula": "CH4", "space_group": "I-43m", "share_of_atoms": 0.171, "formation_energy_eV_per_atom": -0.258, "structure_is_from": "the Materials Project"}, {"formula": "GaI3", "space_group": "P2_1/c", "share_of_atoms": 0.136, "formation_energy_eV_per_atom": -0.543, "structure_is_from": "the Materials Project"}, {"formula": "C", "share_of_atoms": 0.057}, {"formula": "GaP", "space_group": "F-43m", "share_of_atoms": 0.023, "formation_energy_eV_per_atom": -0.515, "structure_is_from": "the Materials Project"}], "energy_above_that_mixture_meV_per_atom": 7}, "measured": ["Measured at 120 K: a = 7.776 Å, b = 7.818 Å, c = 10.993 Å, α = 86.68°, β = 82.58° and γ = 80.45° (Cheng et al., Inorganic chemistry, 2007; COD 4339910). The relaxed volume is 1.9% smaller. In the measured cell, the relaxed fractional coordinates put every atom but H within 0.06 Å of its measured place, and every H within 0.24 Å. A measured place of H is often rough, above all where it was found with X-rays, which hardly see H and put it too near the atom that it is bonded to.", "Measured: volume 14.84 Å³/atom (120 K, diffraction)."], "notes_on_the_results": {"notes": ["DFT reaches this structure both by itself and after a learned potential has taken the relaxation's first steps. No distortion of lower symmetry was looked for, except any that an order of spins or orbitals brings, so the crystal may be unstable against one.", "The strongest bonds, judged by their lengths, form separate Ga₂C₁₀P₂H₂₄I₆ groups, and the shortest contact between those is H–H at 2.32 Å. Between atoms other than H it is C–I at 3.83 Å.", "The formation energy is relative to α-Ga, graphite, black P (measured enthalpies usually start from red P or else from white P, which lies higher), H₂ molecules and solid I₂.", "No moments survive from a start with parallel spins.", "The band gap is indirect, from a point near k = (−0.33, 0.4, 0.1) to the zone-boundary point k = (0, 0, 0.5). The least direct gap lies at a point near k = (0.38, 0.03, 0.24). Here k is in the reciprocal axes of the conventional cell."]}, "run_times": {"relaxation_and_ground_state": ["The learned potential PET-MAD, first guess at the structure, which DFT may not use (44 atoms): 22 s on 4 vCPUs (Intel Xeon).", "r²SCAN+rVV10 single point, 3 runs (44 atoms): from 8 s (12 k-points) to 14 s (18 k-points, spin-polarised) on 16 vCPUs, summing to 35 s.", "r²SCAN+rVV10 relaxation, 4 runs (44 atoms): from 12 s (12 k-points, 7 steps) to 25 s (18 k-points, 9 steps) on 16 vCPUs (AMD EPYC), summing to 67 s.", "r²SCAN+rVV10 single point with band energies, 3 runs (44 atoms, 18 k-points): from 13 s (bands at 45 k-points) to 26 s (bands at 97 k-points) on 16 vCPUs (AMD EPYC), summing to 63 s.", "r²SCAN+rVV10+SOC single point with band energies, 2 runs (44 atoms, 12 k-points): 25 s (bands at 15 k-points) and 31 s (with a search for the band edges over many further k-points) on 16 vCPUs (AMD EPYC).", "Together these used 60 vCPU-minutes."]}}